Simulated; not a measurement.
{"property": "binding of a point defect to a dislocation", "host": "AlP", "host_structure": "zinc-blende", "dislocation": "30° Shockley partial", "burgers_vector": "1/6⟨112⟩, 2.24 Å long", "line": "⟨110⟩", "glide_plane": "{111}", "core": "Al core", "form": "glide set, with its core atoms paired along the line", "defect": "C in place of P", "series": ["Substitutes for P, and its vacancy, at the 30° Shockley partial (Al core) in AlP, by defect", "C in place of P at the dislocations of AlP, by dislocation"], "definition": "The defect's energy in the perfect crystal less that at its best place found at the core, each over the same cell without it, so that a positive value means attraction. The defect is defined by the atoms added and removed, and may take any shape. The main value has the Fermi level 55% of the way up each method's own gap, which is about as near to the middle as the clean cores stay neutral in HSE06, and on each side the charge that HSE06 makes stable there, among those found. The cores' own bands keep their filling.", "cell": "A periodic cell of 576 atoms, 15.5 Å long along the line, has two straight dislocations of opposite sign, joined by a ribbon of intrinsic stacking fault. Each lies 19 Å from the nearest other, and the cell was strained to cancel its mean stress, except along the line. The two cores are chemically unlike, and can carry opposite charges, which shifts each one's electrostatic potential. One dislocation takes the defect.", "method": "Plane-wave PAW DFT in our DFT code, at 0 K, with no vibrations or spin–orbit coupling. Every run has a cutoff of 330 eV (the middle of its fade, and below the program's default for many elements) and Gaussian smearing of 0.01 eV. r²SCAN relaxed the structures, at its own lattice. The values in HSE06 and a dielectric-dependent r²SCAN hybrid (13.6% exact exchange, which is 1/ε∞ in r²SCAN) are single points on those. Each supercell's energy follows our DFT code's search for lower electronic states, magnetic ones included. The reference is a perfect supercell of 576 atoms with the same length along the line. Forces are under 0.02 eV/Å, at the k-point (¼, ¼, ¼). Charged cells have Kumagai and Oba's correction, with r²SCAN's static permittivity (a mean of 9.5), and the two cells are aligned by the potential at the atoms farthest from the cores. A charge counts only where our own test finds its carriers bound to the defect, and not spread through the cell or along a core. A carrier that only a hybrid's own relaxation would trap is missed.", "search": "At the core the learned potential PET-MAD made 68 relaxations, from unlike sites and from random leaps. At each charge of the main search another learned potential relaxed 46 starts. DFT relaxed 29 structures: the lowest of those and some sites picked for their strain or bonding, and at other charges its own lowest and some with a bond opened. The perfect crystal was searched likewise, with 3 in DFT.", "known_errors": "This kind of calculation missed its small check against measurements. In Si, r²SCAN binds neutral O 44% and neutral B 90% more strongly than measured, and neutral Au 53% more weakly, though measurements average over sites. A weaker check of sites, mostly against images of nitride alloys, passed with 9 of 10: in eight cases in GaN, AlN and diamond (four from one experiment) r²SCAN puts the solute on the observed side of the core, as its size alone would, and in GaN it picks the dislocation that gathers more Al, but not the one that gathers more Mg. Binding energies in other hosts, and the charge levels, are unchecked. In 15 repeats, a cell with 1.8 times the atoms changed r²SCAN's binding by 0.025 eV (3%) on average, and by up to 0.08 eV (20%) for a charged dopant in GaAs. In 5, a longer line changed it by 0.016 eV (1%) on average. In 29 random cases, two searches from different seeds, one twice as wide and neither with exchanges of atoms, gave main values within 0.05 eV in 25. For a vacancy and an interstitial in SiC they differed by 0.6 and 0.7 eV (19 and 66%). In 6 cases the energy at some charge differed by over 0.1 eV, so the other charges and the levels are less sure. On 67 bindings in 14 semiconductors, r²SCAN in VASP differed by 0.024 eV (2%) on average, and at most by 0.18 eV (43%), for Cu in InP. That leaves out five in which VASP ended in another spin state, and those in which it gave no value. In 58 tests of r²SCAN, PBEsol and RPBE on small cells, these settings gave forces within 0.5% of those at 600 eV with the default cores.", "doubts": ["A charged defect's binding here includes the electrostatic potential of a charged line, which depends on the distance to the other core, and in a real crystal on its screening.", "Some of these results are doubtful; see the notes after them."], "charge": {"at_the_core": 1, "in_the_perfect_crystal": -1}, "binding_energy_eV": {"r²SCAN": 0.86, "HSE06": 0.98, "dielectric-dependent r²SCAN hybrid": 0.95}, "agreement": "All find attraction. They span 0.12 eV, or 13% of their mean size.", "by_charge": {"+3": {"r²SCAN at the core": "leaves holes in a band", "r²SCAN in the perfect crystal": "not calculated"}, "+2": {"r²SCAN at the core": "4 Al at 1.92–2.02 Å, 1.0 μB, but not stable while the clean core is neutral, so the core itself may hold these carriers", "r²SCAN in the perfect crystal": "not calculated"}, "+1": {"r²SCAN at the core": "4 Al at 1.92–2.02 Å, 0.0 μB", "r²SCAN in the perfect crystal": "leaves holes in a band"}, "0": {"r²SCAN at the core": "4 Al at 1.95–2.00 Å, 1.0 μB", "r²SCAN in the perfect crystal": "leaves holes in a band"}, "−1": {"r²SCAN at the core": "4 Al at 1.98–1.99 Å, 0.0 μB", "r²SCAN in the perfect crystal": "4 Al at 2.00 Å, 0.0 μB", "binding_eV": {"r²SCAN": 0.08, "HSE06": 0.08}}}, "charge_levels": {"about": "Transitions between the charges that count, in eV above the perfect crystal's valence edge, so with no shallow, hydrogen-like ones. HSE06 has only the charges that r²SCAN makes stable, or nearly so, in or near its gap, at the core or in the crystal. The core's are given only within the window in which the clean core stays neutral, as judged by the clean array's bands and by opening a bond to trap two carriers. Here it's narrowed by a deeper trap, which separate runs found by relaxing a guest's charged form without the guest.", "r²SCAN": {"crystal's_gap": 1.92, "in_the_perfect_crystal": "none found", "window": [1.04, 1.85], "at_the_core": {"+1/0": 1.38, "0/−1": 1.51}, "binding_eV_with_the_Fermi_level_at_the_window's_ends": [0.9, 0.08]}, "HSE06": {"crystal's_gap": 2.28, "in_the_perfect_crystal": "none found", "window": [1.26, 2.28], "at_the_core": {"+1/0": 1.68, "0/−1": 1.72}, "binding_eV_with_the_Fermi_level_at_the_window's_ends": [0.97, 0.08]}}, "by_place": {"about": "r²SCAN's binding at each unlike place that it relaxed, with the charge −1 there and in the perfect crystal. It leaves out 1 where the defect didn't hold that charge or the other dislocation changed, which may be lower.", "columns": ["x from the core's middle (Å)", "y", "the clean site's volume (% over the crystal's)", "nearest atoms", "binding (eV)"], "rows": [[-1.0, 6.0, -2.1, "4 Al at 1.98–1.99 Å", 0.08], [0.1, 2.9, -1.4, "4 Al at 1.95–1.99 Å", 0.02], [8.5, -10.0, 0.0, "4 Al at 2.00–2.01 Å", 0.01, "between the dislocations"], [0.1, 2.9, -0.7, "4 Al at 1.96–2.00 Å", -0.01], [-2.0, -0.5, -1.2, "4 Al at 1.98–2.00 Å", -0.1], [2.2, -0.5, -0.1, "4 Al at 1.99–2.00 Å", -0.18], [-1.9, -0.4, 7.1, "4 Al at 1.99–2.03 Å", -0.43], [2.1, -0.4, 8.0, "4 Al at 2.00–2.04 Å", -0.52], [-0.4, -3.6, 4.2, "4 Al at 2.00–2.07 Å", -0.55]]}, "structures_in_r²SCAN": {"about": "Of the main states. Atoms are given in Å from the guest, with z along the line, and at the core y normal to {111}. The crystal's nearest neighbours are 2.37 Å apart. A Löwdin charge depends on its basis, and suits only a comparison of the two places.", "clean_core": {"period_ang": 7.75, "in_7.75_ang_of_line": {"rings_of_3_4_5_or_7_atoms": {"5": 3}, "atoms_without_their_four_usual_neighbours": {"Al bonded to 1 Al and 3 P": 2}}, "shortest_and_longest_bonds_ang": {"Al–P": [2.32, 2.46], "Al–Al": [2.59, 2.59]}, "least_and_greatest_bond_angle_deg": [87, 127]}, "at_the_core": {"ang_from_the_core's_middle": 2.9, "side": "the extra half-plane's (compressed)", "clean_site's_Voronoi_volume_percent_over_the_crystal's": -0.7, "clean_site's_neighbours": {"Al": 4}, "electron's_potential_energy_at_the_clean_site_over_the_far_atoms'_eV": 0.43, "nearest_atoms": "4 Al at 1.92–2.02 Å", "ang_off_its_site": 0.03, "host_atoms_that_moved_over_0.3_bonds": 1, "Lowdin_charge_e": -1.08, "moment_added_to_the_cell_muB": 0.0, "charge_correction_eV": 0.08, "atoms": ["C 0.00 0.00 0.00", "Al -0.02 -1.92 0.00", "Al -0.97 0.64 -1.61", "Al 1.89 0.62 -0.14", "Al -0.95 0.63 1.67", "P 3.21 -0.12 1.70", "P -3.22 -0.12 -1.71", "P -1.09 3.01 -1.90", "P 2.21 3.00 -0.12", "P -1.09 3.01 1.91", "P 1.86 -3.24 -0.50", "P -0.05 -0.01 3.77", "P 0.00 0.01 -3.78", "P -1.92 -3.24 0.40", "P -3.21 -0.12 2.09", "P 3.21 -0.11 -2.08", "Al 3.04 -2.48 1.51"]}, "in_the_perfect_crystal": {"nearest_atoms": "4 Al at 2.00 Å", "ang_off_its_site": 0.0, "host_atoms_that_moved_over_0.3_bonds": 0, "Lowdin_charge_e": -1.06, "moment_added_to_the_cell_muB": 0.0, "charge_correction_eV": 0.08, "atoms": ["C 0.00 0.00 0.00", "Al 0.00 -2.00 0.00", "Al 1.89 0.67 0.00", "Al -0.94 0.67 -1.64", "Al -0.94 0.67 1.64", "P 1.09 -3.10 1.88", "P -1.10 3.08 1.90", "P 1.09 -3.10 -1.88", "P -1.10 3.08 -1.91", "P -3.27 0.01 1.90", "P -2.17 -3.10 0.00", "P -3.27 0.01 -1.91", "P 2.20 3.08 0.00", "P 3.28 0.01 1.88", "P 3.28 0.01 -1.88", "P -0.01 0.01 3.79", "P -0.01 0.01 -3.79"]}}, "notes_on_the_results": {"doubts": ["In HSE06 the clean cell would itself take up charge at that Fermi level, so the neutral line isn't the true reference there."]}, "run_times": ["r²SCAN relaxation of the host alone in the dipole's cell, with a search for lower electronic states, in our DFT code (576 atoms): 26 s on one H100.", "a search of a defect's sites and shapes, with the learned potential PET-MAD, 2 runs (576 atoms): 226 to 418 s each on 16 vCPUs (AMD EPYC 9755).", "r²SCAN relaxation of the defect in the dipole's cell, with a search for lower electronic states, in our DFT code, 29 runs (576 atoms): 26 to 60 s each on one H100.", "relaxations with a learned potential, and not DFT, 8 runs (576 atoms): 5 to 12 s each on one shared H100.", "r²SCAN relaxation of the host after the guest has left, in the dipole's cell, with a search for lower electronic states, in our DFT code, 2 runs (576 atoms): 34 to 39 s each on one H100.", "HSE06 single point of the defect in the dipole's cell, with a search for lower electronic states, in our DFT code, 4 runs (576 atoms): 46 to 51 s each on one H100.", "HSE06 single point of the host alone in the dipole's cell, with a search for lower electronic states, in our DFT code (576 atoms): 45 s on one H100.", "r²SCAN relaxation of carriers that the clean core traps, in the dipole's cell, with a search for lower electronic states, in our DFT code, 2 runs (576 atoms): 24 to 43 s each on one H100.", "HSE06 single point of carriers that the clean core traps, in the dipole's cell, with a search for lower electronic states, in our DFT code (576 atoms): 45 s on one H100.", "dielectric-dependent r²SCAN hybrid single point of the defect in the dipole's cell, with a search for lower electronic states, in our DFT code (576 atoms): 67 s on one H100.", "dielectric-dependent r²SCAN hybrid single point of the host alone in the dipole's cell, with a search for lower electronic states, in our DFT code (576 atoms): 65 s on one H100.", "r²SCAN relaxation of the host alone in the perfect supercell, with a search for lower electronic states, in our DFT code (576 atoms): 24 s on one H100.", "r²SCAN relaxation of the defect in the perfect supercell, with a search for lower electronic states, in our DFT code, 3 runs (576 atoms): 31 to 49 s each on one H100.", "HSE06 single point of the defect in the perfect supercell, with a search for lower electronic states, in our DFT code (576 atoms): 48 s on one H100.", "HSE06 single point of the host alone in the perfect supercell, with a search for lower electronic states, in our DFT code (576 atoms): 44 s on one H100.", "dielectric-dependent r²SCAN hybrid single point of the defect in the perfect supercell, with a search for lower electronic states, in our DFT code (576 atoms): 68 s on one H100.", "dielectric-dependent r²SCAN hybrid single point of the host alone in the perfect supercell, with a search for lower electronic states, in our DFT code (576 atoms): 68 s on one H100."]}